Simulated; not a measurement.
{"formula": "RbCo2ScBr8", "space_group": "C2/m", "property": "band gap", "method": {"name": "HSE06, without phonons or spin–orbit coupling", "program": "dft", "known_error": "In our tests on 44 magnetic insulators of 3d metals, HSE06 missed the measured gap, mostly an edge of absorption, by 0.7 eV on average, and was usually too wide."}, "notes": ["Excitations within a partly filled d shell can absorb light far below this gap.", "Coordinates of k are in the reciprocal axes of the conventional cell.", "The remaining notes are on the crystal's structure and ground state.", "r²SCAN+U+rVV10 can choose the wrong magnetic order, or give one to a crystal that really has none."], "structure": {"cell": {"a": 10.798, "b": 7.448, "c": 9.55, "beta": 99.3}, "sites": [["Rb", "2a", 0, 0, 0], ["Co", "4i", 0.3891, 0, 0.7104], ["Sc", "2c", 0, 0, 0.5], ["Br", "4i", 0.2411, 0, 0.489], ["Br", "4i", 0.3167, 0, 0.9293], ["Br", "8j", 0.0352, 0.2479, 0.7034]], "relaxed_in": "r²SCAN+U+rVV10 (U = 2.3 eV on Co)", "starting_structure": "a calculated one from the Alexandria database"}, "values": {"band_gap_eV": 3.56, "gap_type": "indirect", "valence_top_at": "zone-boundary point k = (0, 0, 0.5)", "conduction_bottom_at": "zone-boundary point k = (1, 0, −0.5)", "least_direct_gap_eV": 3.63, "least_direct_gap_at": "zone-boundary point k = (0, 0, 0.5)", "sizes_of_the_largest_moments_within_atomic_spheres_μB": {"Co": 2.6}}, "ground_state": {"method": "r²SCAN+U+rVV10", "program": "dft", "energy_above_hull_meV_per_atom": 79, "band_gap_eV": 2.6, "magnetic_order": "antiferromagnetic"}, "run_times": {"this_property": ["HSE06 single point with band energies (12 atoms, 24 k-points, bands at 4 k-points, spin-polarised): 77 s on 16 vCPUs (Intel Xeon)."]}}